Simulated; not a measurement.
{"formula": "YCuAg", "space_group": "C2/m", "property": "Bader charges", "method": {"name": "r²SCAN, with Bader's analysis of the density", "program": "our DFT code", "known_error": "In our tests on over 100 crystals, our DFT code's and VASP's mean charges of an element differed by 0.01 e in the median, and by about 0.3 e at most, in perchlorates, where our DFT code's match a calculation with all the electrons."}, "notes": ["A Bader charge is not an oxidation state: in a salt it's usually smaller, and in an alloy it also counts how the atoms share the space.", "Our own script averages the atoms' charges, and gives any maximum of the density on a bond between two like atoms of a non-metal or metalloid to those atoms.", "Electrons between the atoms, as in an electride, count as an atom's unless the density has a maximum there."], "values": {"mean_charges_e": {"Y": 1.66, "Cu": -0.8, "Ag": -0.86}, "mean_basin_volumes_Å3": {"Y": 16.3, "Cu": 18.9, "Ag": 23.7}}, "structure": {"cell": {"a": 9.919, "b": 4.004, "c": 7.108, "beta": 123.43}, "sites": [["Y", "4i", 0.0579, 0, 0.3011], ["Cu", "4i", 0.3621, 0, 0.3339], ["Ag", "4i", 0.3225, 0, 0.9147]], "relaxed_in": "r²SCAN", "starting_structure": "a calculated one from the Alexandria database"}, "ground_state": {"method": "r²SCAN", "program": "our DFT code", "energy_above_hull_meV_per_atom": 6, "magnetic_order": "none"}, "run_times": {"this_property": ["Our DFT code, r²SCAN single point with Bader charges (6 atoms, 720 k-points): 33 s on 4 vCPUs (AMD EPYC)."]}}